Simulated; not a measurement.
{"material": "Zr2Ni2Sn", "structure_type": "space group P4/mbm", "space_group": "P4/mbm (127)", "method": "Plane-wave PAW DFT, on a perfect, fully ordered crystal. r²SCAN, PBEsol and RPBE each relaxed it at 0 K within its space group, and searched its primitive cell for a lower electronic or magnetic state. Each keeps its own lattice. The main method is r²SCAN, whose lattice and moments any further method takes, with no such search. Spin–orbit coupling is left out unless it's named. The linearised Boltzmann equation was solved with harmonic phonons and their couplings from density-functional perturbation theory. It leaves out thermal expansion, anharmonicity, defects, and scattering by other electrons or by spins. A mean resistivity is that of the mean conductivity. A mean free path is the Fermi surface's ρλ over the resistivity, unless it's weighted by the current.", "lab_check": "This method missed its lab check. At room temperature the main method differed from the measured phonon-limited resistivities of 10 compounds by a factor of 1.6 on average (7 too low). Studies of one compound can differ by 70%. It differed from 16 less certain values, most of which include defects' resistance, by a factor of 1.9 on average (15 too low).", "conventional_cell_by_method": {"r²SCAN": {"a_A": 7.078, "c_A": 3.4091}, "PBEsol": {"a_A": 7.0304, "c_A": 3.3789}, "RPBE": {"a_A": 7.1816, "c_A": 3.448}}, "primitive_cell_in_r²SCAN": {"vectors_A": [[7.078, 0.0, 0.0], [0.0, 7.078, 0.0], [0.0, 0.0, 3.4091]], "fractional_sites": [["Zr", 0.1691, 0.6691, 0.0], ["Zr", 0.8309, 0.3309, 0.0], ["Zr", 0.3309, 0.1691, 0.0], ["Zr", 0.6691, 0.8309, 0.0], ["Ni", 0.3752, 0.8752, 0.5], ["Ni", 0.6248, 0.1248, 0.5], ["Ni", 0.1248, 0.3752, 0.5], ["Ni", 0.8752, 0.6248, 0.5], ["Sn", 0.0, 0.0, 0.5], ["Sn", 0.5, 0.5, 0.5]]}, "doubts": ["Some of these results are doubtful; see the notes after them."], "no_result_at_295_K": {"r²SCAN": "Its harmonic phonons have imaginary modes, of up to 8.9i meV, beside which the resistivity has no converged value. With any such modes left out, the bulk's mean came to 43.9 µΩ cm at 295 K, which may be far off.", "PBEsol": "Its harmonic phonons have imaginary modes, of up to 8.4i meV, beside which the resistivity has no converged value. With any such modes left out, the bulk's mean came to 39.5 µΩ cm at 295 K, which may be far off.", "RPBE": "Its harmonic phonons have imaginary modes, of up to 7.8i meV, beside which the resistivity has no converged value. With any such modes left out, the bulk's mean came to 44 µΩ cm at 295 K, which may be far off.", "r²SCAN with spin–orbit coupling": "Its harmonic phonons have imaginary modes, of up to 8.9i meV, beside which the resistivity has no converged value. With any such modes left out, the bulk's mean came to 44.8 µΩ cm at 295 K, which may be far off."}, "no_result_at_373_K": {"r²SCAN": "Its harmonic phonons have imaginary modes, of up to 8.9i meV, beside which the resistivity has no converged value. With any such modes left out, the bulk's mean came to 55.2 µΩ cm at 373 K, which may be far off.", "PBEsol": "Its harmonic phonons have imaginary modes, of up to 8.4i meV, beside which the resistivity has no converged value. With any such modes left out, the bulk's mean came to 50.1 µΩ cm at 373 K, which may be far off.", "RPBE": "Its harmonic phonons have imaginary modes, of up to 7.8i meV, beside which the resistivity has no converged value. With any such modes left out, the bulk's mean came to 56.3 µΩ cm at 373 K, which may be far off.", "r²SCAN with spin–orbit coupling": "Its harmonic phonons have imaginary modes, of up to 9i meV, beside which the resistivity has no converged value. With any such modes left out, the bulk's mean came to 56.1 µΩ cm at 373 K, which may be far off."}, "no_result_at_673_K": {"r²SCAN": "Its harmonic phonons have imaginary modes, of up to 9i meV, beside which the resistivity has no converged value. With any such modes left out, the bulk's mean came to 97 µΩ cm at 673 K, which may be far off.", "PBEsol": "Its harmonic phonons have imaginary modes, of up to 8.5i meV, beside which the resistivity has no converged value. With any such modes left out, the bulk's mean came to 89.8 µΩ cm at 673 K, which may be far off.", "RPBE": "Its harmonic phonons have imaginary modes, of up to 7.9i meV, beside which the resistivity has no converged value. With any such modes left out, the bulk's mean came to 102 µΩ cm at 673 K, which may be far off.", "r²SCAN with spin–orbit coupling": "Its harmonic phonons have imaginary modes, of up to 9i meV, beside which the resistivity has no converged value. With any such modes left out, the bulk's mean came to 98.3 µΩ cm at 673 K, which may be far off."}, "notes_on_the_results": {"doubts": ["In r²SCAN, PBEsol, RPBE and r²SCAN with spin–orbit coupling the program warned that its phonons hadn't converged with their meshes.", "Its lattice has imaginary harmonic phonons at 295 K in r²SCAN, PBEsol, RPBE and r²SCAN with spin–orbit coupling, of up to 8.9i meV. Whether the real crystal keeps this structure wasn't calculated."]}, "run_times": ["r²SCAN relaxation of the crystal, with a search for lower electronic states, in the DFT code (10 atoms): 129 s on 32 vCPUs (AMD EPYC).", "PBEsol relaxation of the crystal, with a search for lower electronic states, in the DFT code (10 atoms): 114 s on 32 vCPUs (AMD EPYC 9755).", "RPBE relaxation of the crystal, with a search for lower electronic states, in the DFT code (10 atoms): 129 s on 32 vCPUs (AMD EPYC 9755).", "r²SCAN phonons and phonon-limited resistivity, in the DFT code, 2 runs (10 atoms): 14,078 to 17,365 s each on 32 vCPUs (Intel Xeon).", "PBEsol phonons and phonon-limited resistivity, in the DFT code, 2 runs (10 atoms): 697 to 1,456 s each on 32 vCPUs (AMD EPYC 9755, Intel Xeon).", "RPBE phonons and phonon-limited resistivity, in the DFT code, 2 runs (10 atoms): 1,150 to 1,223 s each on 32 vCPUs (AMD EPYC 9755).", "r²SCAN with spin–orbit coupling phonons and phonon-limited resistivity, in the DFT code, in which at least one calculation stopped for want of memory, 2 runs: 19,688 to 26,427 s each on 32 vCPUs (Intel Xeon).", "r²SCAN with spin–orbit coupling phonons and phonon-limited resistivity, in the DFT code, 2 runs (10 atoms): 915 to 1,538 s each on one H100.", "r²SCAN phonons and phonon-limited resistivity, in the DFT code (10 atoms): 337 s on one H100."]}